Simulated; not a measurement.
{"material": "amorphous SiO₂/largely crystalline HfO₂ with an oxide layer of 50% Ce and 50% Ti", "family": "dipole layers between amorphous silica and largely crystalline hafnia", "design": {"dopant": "Ti", "codopant": "Ce", "share": 50}, "added_cations_1e14_per_cm2": {"Ce": 3.63, "Ti": 3.63}, "method": "Learned potentials made this structure. NEP89 quenched the two films, and PET-MAD relaxed them, and then, with every mass set to 25 u, melted the middle of the stack at 5000 K, held it at 3200 K for 4.5 ps, cooled it to 1400 K in 9 ps and then to 100 K, and relaxed it. r²SCAN at 500 eV (PAW, Γ point, dipole correction) then relaxed it for up to 12 steps, towards 0.12 eV/Å. Atoms tagged 0 stayed where the potentials put them, and those tagged 2 moved as one body. The undoped stacks' and crystalline oxides' values were calculated beforehand in the DFT code, with the same PAW files. A threshold shift is the vacuum step of a blank, which is the same stack with a layer of HfO₂, less this stack's.", "check_against_measurements": "This method missed its check: for six elements, differences between mean shifts were 0.32 V off, where 0.25 was allowed and predicting no change gives 0.44. That supports a large change's direction, and not its size. The other quantities are unchecked. No measured shift was compared for Ce. Measured with Ti alone, in other stacks: about +0.25 V for 1 nm of its oxide (Maeng et al., Applied Physics Letters 96, 082905, 2010).", "limits": "There is no silicon channel, gate metal or fixed charge, and the layer was put at the interface by hand. The potentials have no explicit long-range electrostatics. PET-MAD's energies favour large dipoles more than r²SCAN's do, so it probably exaggerates differences between layers. The slab's free faces can set its gap. The melt's height is fixed by an assumed volume for each oxide, which the added thickness mostly repeats.", "note": "This is one small glass. Its step scatters from glass to glass by 0.6 to 1.2 V, depending on the layer, so only the mean of many is a prediction. A state's shares are as the DFT code divides it among the atoms, and another division would give other shares.", "zero_of_the_shifts": "The blank only adds HfO₂ to HfO₂, which should shift nothing, yet its vacuum step lies 0.26 ± 0.05 V from that of the stack with no layer, for an unknown cause. So the zero of these shifts is unsure by about that much, and those from the blank were mostly more negative than the measured ones.", "threshold_shift_of_all_cells_V": {"mean": -0.348, "standard_error": 0.055, "cells": 124, "mean_from_the_stack_with_no_layer": -0.085}, "r2SCAN": {"vacuum_step_hafnia_less_silica_eV": -0.271, "slab_gap_eV": 0.704, "highest_filled_state_shares": {"Si": 0.0, "O": 0.95, "Hf": 0.04, "Ti": 0.0, "Ce": 0.0}, "lowest_empty_state_shares": {"Si": 0.0, "O": 0.04, "Hf": 0.0, "Ti": 0.0, "Ce": 0.96}, "threshold_shift_V": -1.821, "largest_force_left_eV_per_angstrom": 0.088, "dopants": {"Ce": {"effective_coordination_number": 5.16, "oxygen_bond_angstrom": 2.262, "share_of_its_oxygens_on_Si": 0.19, "share_of_its_oxygens_on_Hf": 0.67}, "Ti": {"effective_coordination_number": 4.49, "oxygen_bond_angstrom": 1.887, "share_of_its_oxygens_on_Si": 0.12, "share_of_its_oxygens_on_Hf": 0.65}}, "Si_O_Si_bridges": 43, "oxygens_on_one_Si": 10, "O_O_bonds": 0}, "structure_from_the_learned_potentials": {"cell_angstrom": [10.5, 10.5, 29.0], "elements": "Si O Si Si Si O O O O Si O O Si O O O O O Si O O Si O O Si Si O Si O Si O O O O Si O O Si O Si O O O Si Si O Si Si Si O Si O O O Si O O O O O O O O Si O O O O O Si O O O Hf Hf Hf Hf Hf Hf O Hf O Hf O O O O O Hf Hf O O O O Hf O O O Hf O O O O O Hf O O O O Hf Hf Hf Hf O O O O O O O O Hf O Hf O O O Hf O O O O Hf O O O O Hf O Hf O O Hf O O O Ti O Ti O O O O O Ce Ce O O O Ti Ti Ce O O O Ce O O", "tags": "111101100011101111100011001001100010010001111001001111000110010000110111121221211111212122211222211112121211212212112211112112211122112222221222111111111111111111111111", "positions_angstrom": [[6.178, 0.14, 16.577], [5.714, 9.441, 17.499], [6.504, 7.848, 11.814], [2.683, 7.917, 9.314], [8.864, 7.868, 6.343], [7.212, 0.539, 11.986], [2.247, 7.789, 10.864], [5.533, 2.681, 6.681], [7.373, 4.471, 6.041], [2.384, 2.802, 8.896], [9.64, 4.135, 15.909], [9.304, 3.95, 10.278], [5.608, 4.869, 11.762], [10.433, 10.126, 8.571], [3.327, 9.394, 9.239], [8.714, 1.128, 9.806], [5.607, 9.02, 12.43], [3.138, 1.576, 9.638], [7.993, 7.432, 9.375], [9.747, 3.645, 5.392], [7.304, 3.575, 8.485], [9.928, 2.061, 5.772], [4.318, 4.271, 12.498], [9.316, 7.866, 10.196], [4.35, 5.27, 8.8], [6.373, 3.944, 7.191], [0.304, 4.082, 12.454], [0.784, 9.171, 7.559], [3.167, 4.187, 8.681], [9.441, 8.36, 11.723], [0.815, 5.705, 10.568], [6.188, 0.344, 5.662], [8.029, 0.079, 7.507], [1.421, 7.861, 8.245], [1.401, 6.708, 11.738], [2.064, 2.247, 7.433], [4.922, 0.519, 8.014], [5.66, 0.098, 12.061], [10.311, 8.581, 6.422], [8.949, 4.845, 6.173], [3.718, 6.763, 8.88], [0.195, 7.639, 12.409], [4.841, 0.571, 15.772], [8.497, 4.518, 9.021], [4.09, 0.304, 9.366], [1.906, 10.106, 6.876], [2.13, 1.106, 6.299], [0.319, 4.177, 10.826], [5.07, 1.144, 6.514], [5.334, 5.141, 7.532], [4.048, 1.24, 14.534], [7.425, 10.217, 15.599], [5.109, 0.293, 10.585], [7.778, 5.862, 9.527], [7.746, 10.481, 5.901], [3.649, 1.097, 5.716], [9.071, 6.394, 5.668], [5.217, 4.919, 10.149], [4.773, 0.859, 13.144], [9.815, 1.931, 7.401], [0.899, 1.515, 5.301], [2.602, 0.484, 14.83], [9.45, 4.824, 7.73], [9.256, 0.728, 8.34], [8.181, 7.773, 7.828], [7.981, 8.925, 5.462], [2.208, 5.926, 12.848], [8.824, 7.905, 16.495], [8.751, 1.072, 5.184], [8.679, 0.809, 11.394], [6.766, 8.107, 10.213], [1.174, 3.133, 9.927], [1.552, 8.822, 17.542], [7.006, 9.163, 23.387], [2.568, 3.992, 13.404], [8.756, 6.579, 22.288], [5.254, 1.328, 22.285], [2.101, 6.958, 16.848], [5.254, 6.577, 22.289], [8.26, 5.185, 17.685], [0.873, 2.866, 16.538], [9.108, 1.576, 17.204], [7.747, 3.368, 16.999], [0.034, 9.555, 19.302], [1.753, 10.458, 23.756], [9.657, 9.975, 11.64], [0.009, 5.171, 21.808], [1.715, 6.588, 20.217], [0.005, 9.166, 23.387], [1.754, 6.578, 22.292], [0.002, 10.42, 21.803], [1.686, 1.184, 20.04], [0.137, 3.258, 18.45], [3.503, 10.415, 21.801], [0.005, 3.914, 23.389], [7.006, 2.441, 21.997], [1.752, 2.764, 23.813], [5.31, 6.099, 20.25], [7.073, 5.348, 19.486], [7.246, 3.324, 19.057], [0.024, 2.021, 14.822], [8.756, 8.015, 23.814], [7.812, 9.95, 18.969], [5.254, 10.456, 23.758], [6.99, 1.272, 19.474], [0.006, 7.696, 21.997], [2.185, 3.871, 20.028], [7.893, 2.359, 14.938], [8.753, 10.457, 23.762], [3.317, 2.303, 19.317], [8.756, 1.328, 22.287], [3.505, 9.164, 23.386], [10.412, 1.037, 18.959], [1.755, 8.018, 23.816], [5.096, 1.506, 20.124], [6.021, 3.977, 16.331], [7.007, 10.414, 21.802], [3.504, 7.69, 22.0], [3.448, 8.545, 16.125], [9.81, 10.09, 14.46], [2.093, 5.24, 17.976], [5.172, 7.6, 17.088], [0.004, 2.448, 21.994], [4.06, 4.022, 16.53], [6.533, 1.446, 17.488], [7.006, 7.69, 21.998], [8.752, 5.206, 23.759], [0.481, 5.043, 19.412], [8.867, 1.518, 20.176], [4.468, 4.018, 18.657], [5.255, 2.764, 23.811], [3.501, 5.163, 21.806], [3.478, 5.527, 19.634], [3.594, 7.435, 18.604], [7.002, 5.164, 21.803], [3.504, 2.441, 21.998], [5.253, 5.205, 23.761], [3.504, 3.912, 23.389], [8.756, 2.765, 23.815], [1.752, 1.33, 22.284], [2.853, 2.535, 17.365], [5.255, 8.015, 23.812], [7.005, 3.912, 23.387], [1.755, 5.207, 23.768], [8.561, 6.226, 14.626], [10.487, 6.531, 18.038], [9.62, 6.023, 16.28], [4.029, 2.835, 14.709], [8.96, 0.921, 15.471], [6.678, 7.034, 18.346], [0.688, 6.528, 15.546], [5.858, 6.453, 12.158], [8.77, 6.265, 20.13], [8.025, 8.052, 12.554], [8.771, 3.821, 13.55], [8.751, 8.197, 18.732], [7.014, 4.16, 12.265], [2.05, 4.082, 15.37], [6.305, 7.641, 15.347], [7.941, 7.963, 14.921], [2.622, 10.134, 16.723], [2.242, 9.093, 19.661], [2.073, 2.139, 12.74], [9.406, 1.871, 12.333], [3.321, 10.5, 18.379], [0.815, 0.653, 13.313], [1.004, 0.845, 17.131], [3.962, 6.016, 16.333]]}, "structure_after_r2SCAN": {"cell_angstrom": [10.5, 10.5, 29.0], "elements": "Si O Si Si Si O O O O Si O O Si O O O O O Si O O Si O O Si Si O Si O Si O O O O Si O O Si O Si O O O Si Si O Si Si Si O Si O O O Si O O O O O O O O Si O O O O O Si O O O Hf Hf Hf Hf Hf Hf O Hf O Hf O O O O O Hf Hf O O O O Hf O O O Hf O O O O O Hf O O O O Hf Hf Hf Hf O O O O O O O O Hf O Hf O O O Hf O O O O Hf O O O O Hf O Hf O O Hf O O O Ti O Ti O O O O O Ce Ce O O O Ti Ti Ce O O O Ce O O", "tags": "111101100011101111100011001001100010010001111001001111000110010000110111121221211111212122211222211112121211212212112211112112211122112222221222111111111111111111111111", "positions_angstrom": [[6.237, 0.062, 16.406], [5.784, 9.374, 17.356], [6.492, 7.845, 11.775], [2.684, 7.918, 9.305], [8.864, 7.868, 6.343], [7.232, 0.519, 11.963], [2.259, 7.793, 10.858], [5.533, 2.681, 6.681], [7.373, 4.471, 6.041], [2.384, 2.802, 8.896], [9.637, 4.051, 15.735], [9.302, 3.99, 10.295], [5.601, 4.864, 11.736], [10.433, 10.126, 8.571], [3.311, 9.402, 9.241], [8.696, 1.157, 9.782], [5.608, 9.017, 12.404], [3.133, 1.569, 9.638], [7.984, 7.421, 9.363], [9.747, 3.645, 5.392], [7.304, 3.575, 8.485], [9.928, 2.061, 5.772], [4.321, 4.275, 12.478], [9.32, 7.829, 10.171], [4.35, 5.27, 8.8], [6.373, 3.944, 7.191], [0.379, 4.05, 12.416], [0.784, 9.171, 7.559], [3.167, 4.187, 8.681], [9.451, 8.354, 11.682], [0.841, 5.703, 10.542], [6.188, 0.344, 5.662], [8.029, 0.079, 7.507], [1.421, 7.861, 8.245], [1.412, 6.706, 11.721], [2.064, 2.247, 7.433], [4.922, 0.519, 8.014], [5.679, 0.088, 12.01], [10.311, 8.581, 6.422], [8.949, 4.845, 6.173], [3.718, 6.763, 8.88], [0.19, 7.623, 12.378], [4.907, 0.494, 15.602], [8.492, 4.522, 9.021], [4.091, 0.303, 9.355], [1.906, 10.106, 6.876], [2.13, 1.106, 6.299], [0.337, 4.18, 10.796], [5.07, 1.144, 6.514], [5.334, 5.141, 7.532], [4.06, 1.204, 14.434], [7.475, 10.129, 15.421], [5.154, 0.265, 10.527], [7.749, 5.856, 9.516], [7.746, 10.481, 5.901], [3.649, 1.097, 5.716], [9.071, 6.394, 5.668], [5.214, 4.912, 10.133], [4.758, 0.883, 13.02], [9.815, 1.931, 7.401], [0.899, 1.515, 5.301], [2.624, 0.435, 14.716], [9.45, 4.824, 7.73], [9.256, 0.728, 8.34], [8.181, 7.773, 7.828], [7.981, 8.925, 5.462], [2.224, 5.933, 12.827], [8.853, 7.782, 16.3], [8.751, 1.072, 5.184], [8.686, 0.802, 11.357], [6.761, 8.121, 10.182], [1.142, 3.123, 9.876], [1.548, 8.698, 17.362], [7.036, 9.077, 23.189], [2.552, 3.974, 13.342], [8.786, 6.493, 22.09], [5.284, 1.241, 22.087], [2.12, 6.852, 16.656], [5.284, 6.49, 22.091], [8.27, 5.122, 17.509], [0.883, 2.756, 16.428], [9.165, 1.526, 17.008], [7.757, 3.299, 16.833], [0.14, 9.395, 19.18], [1.783, 10.372, 23.558], [9.65, 9.961, 11.561], [0.039, 5.084, 21.611], [1.74, 6.517, 20.018], [0.035, 9.08, 23.19], [1.784, 6.491, 22.094], [0.032, 10.334, 21.606], [1.685, 1.092, 19.847], [0.138, 3.169, 18.3], [3.533, 10.329, 21.603], [0.035, 3.827, 23.192], [7.036, 2.354, 21.8], [1.782, 2.678, 23.615], [5.338, 6.026, 20.049], [7.096, 5.269, 19.316], [7.267, 3.244, 18.885], [0.054, 1.958, 14.686], [8.786, 7.928, 23.617], [8.075, 9.98, 18.661], [5.284, 10.37, 23.56], [7.034, 1.215, 19.294], [0.036, 7.61, 21.8], [2.19, 3.788, 19.872], [7.907, 2.294, 14.781], [8.783, 10.37, 23.564], [3.333, 2.204, 19.183], [8.786, 1.242, 22.089], [3.535, 9.077, 23.188], [10.394, 0.868, 18.809], [1.785, 7.931, 23.618], [5.128, 1.4, 19.927], [6.028, 3.914, 16.208], [7.037, 10.327, 21.604], [3.534, 7.603, 21.802], [3.468, 8.462, 15.953], [9.893, 10.031, 14.316], [2.152, 5.143, 17.804], [5.195, 7.54, 16.949], [0.034, 2.362, 21.797], [4.058, 3.955, 16.434], [6.597, 1.372, 17.306], [7.036, 7.604, 21.8], [8.782, 5.12, 23.561], [0.515, 4.924, 19.276], [8.896, 1.479, 20.003], [4.488, 3.906, 18.528], [5.285, 2.678, 23.614], [3.531, 5.077, 21.608], [3.51, 5.436, 19.467], [3.629, 7.362, 18.442], [7.032, 5.078, 21.606], [3.534, 2.354, 21.8], [5.283, 5.119, 23.564], [3.534, 3.826, 23.191], [8.786, 2.678, 23.617], [1.782, 1.243, 22.086], [2.854, 2.428, 17.233], [5.285, 7.929, 23.614], [7.035, 3.826, 23.189], [1.785, 5.121, 23.57], [8.536, 6.068, 14.439], [10.524, 6.404, 17.843], [9.644, 5.932, 16.138], [4.019, 2.789, 14.635], [8.995, 0.841, 15.301], [6.724, 6.979, 18.179], [0.684, 6.462, 15.361], [5.864, 6.447, 12.123], [8.799, 6.186, 19.935], [8.028, 8.039, 12.505], [8.767, 3.794, 13.463], [8.812, 8.086, 18.538], [7.002, 4.138, 12.19], [2.03, 4.034, 15.282], [6.302, 7.538, 15.189], [7.932, 7.801, 14.742], [2.609, 10.02, 16.575], [2.29, 8.966, 19.511], [2.145, 2.119, 12.628], [9.434, 1.867, 12.262], [3.336, 10.371, 18.216], [0.873, 0.641, 13.188], [1.004, 0.723, 16.997], [4.004, 5.945, 16.191]]}, "run_times": ["melt and quench of 2 cells with the learned potential PET-MAD, 64 runs (168 atoms): 2,435 to 5,540 s each on 4 vCPUs (AMD EPYC, Intel Xeon).", "r²SCAN relaxation, 128 runs (168 atoms): 388 to 6,854 s each on 16 vCPUs (AMD EPYC, Intel Xeon).", "HSE06 single point, 3 runs (168 atoms): 588 to 840 s each on 16 vCPUs (AMD EPYC)."]}